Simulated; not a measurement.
{"formula": "La3MgIn2", "space_group": "P4/mmm", "property": "optical response and colour of a metal", "method": {"name": "r²SCAN", "program": "dft", "known_error": "In our tests on 21 metals, its reflectance near 633 nm missed the measured one by 4 percentage points in the median, but by 19 to 28 in copper, TiN and AuAl₂, and in an earlier test by 38 in VN."}, "notes": ["The spectrum is that of independent particles, without local fields or spin–orbit coupling. The free electrons' damping isn't calculated, but taken as 0.1 eV. The transitions between bands are smeared by 0.1 eV, and their lifetimes, which would smooth peaks and dips, are left out.", "A reflectance is a flat surface's at normal incidence, and the colour is that of its mirror reflection in daylight. They and ε are means over polarisations. The film is free-standing and has that mean ε, and the sunlight is AM1.5G. The sphere is far smaller than the wavelength, and a value for a range is a mean over photon energy. The dip is the lowest clear local minimum from 390 to 750 nm, and its place is only rough.", "These are the figures of the magnetic order that is given, and can change much with that order. The plasma energy and colour can be far off if the moments are false. r²SCAN misplaces the f levels of La, so the transitions from or to them are unreliable.", "The lowest plasmon is taken as the first energy at which ε₁ rises through zero with an ε₂ under 2, or under 5 if that zero is sharp. The strongest peak of energy loss can lie far higher. Over 8 eV ε₁ often grazes zero, so the plasmon can be many eV wide, and another zero could have counted. Its energy hasn't been tested against measurement."], "caution": "The crystal's structure or ground state is in some doubt; see the notes after the results.", "structure": {"cell": {"a": 3.936, "c": 12.13}, "sites": [["La", "1a", 0, 0, 0], ["La", "2g", 0, 0, 0.3312], ["Mg", "1d", 0.5, 0.5, 0.5], ["In", "2h", 0.5, 0.5, 0.1712]], "relaxed_in": "r²SCAN", "starting_structure": "a calculated one from the Alexandria database"}, "values": {"unscreened_plasma_energy_of_free_electrons_eV": 2.64, "least_unscreened_plasma_energy_over_polarisations_eV": 2.45, "polarisation_of_plasmon_and_onset": "across c", "lowest_plasmon_eV": 10.15, "interband_onset_eV": null, "reflectance_percent": {"450 nm": 58, "550 nm": 61, "633 nm": 54, "650 nm": 54}, "permittivity_at_633_nm": {"ε1": 0.07, "ε2": 21}, "dip_in_reflectance": {"wavelength_nm": 630, "reflectance_percent": 54}, "interband_ε2": {"0.5 eV": 27, "0.75 eV": 33, "1 eV": 45, "1.25 eV": 40, "1.5 eV": 29, "2 eV": 22, "3 eV": 9.9, "5 eV": 5.3}, "colour_CIELAB": {"L*": 81, "a*": -4, "b*": 2, "C*": 5}, "sunlight_absorbed_by_an_opaque_piece_percent": 41, "daylight_through_a_10_nm_film_percent": 21, "width_of_hyperbolic_range_eV": 0.0, "absorption_of_a_small_sphere_in_water_um2_per_um3": {"400 to 700 nm": 18, "700 to 1350 nm": 4.5}, "mean_interband_ε2_from_800_to_2500_nm": 36}, "ground_state": {"method": "r²SCAN", "program": "dft", "energy_above_hull_meV_per_atom": 51, "magnetic_order": "ferromagnetic", "kind_of_order_is_decided_in_this_method": false}, "notes_on_the_results": {"notes": ["The free electrons' plasma energy is 2.64 eV (2.7 across c and 2.4 along c). The plasmon is given for light polarised across c, where the crystal conducts best. That polarisation's ε₁ first rises through zero at 0.43 eV, but with an ε₂ of 36 that is too damped to count as a plasmon. The lowest zero that is sharp, or has little loss, is the plasmon at 10.15 eV.", "Up to 8 eV, the mean ε₂ of the transitions between bands has local peaks of 45 at 1.0 eV and 6.3 at 4.7 eV. For light polarised across c, the ε₂ of the transitions between bands is already over 1 at 0.3 eV, the lowest energy that is looked at, so no onset is given. A clear window, in which it stays under 1 just above the plasmon, is looked for only where the plasmon lies under 5 eV.", "At 633 nm, by axis, ε is −0.63 + 19i across c and 1.5 + 25i along c. Depending on the polarisation, it reflects 53% across c and 56% along c, a contrast of 3 points.", "Between 0.5 and 5 eV, a small sphere of it in water absorbs with its most prominent peak at 4.12 eV, where its cross-section for each volume is 86 μm² per μm³ and ε is −2.1 + 4.2i for the polarisation that absorbs most. The sphere's plasmon needs ε₁ near −3.5 and a small ε₂.", "From 1.80 eV to 2.01 eV, ε₁ is negative for one polarisation and positive for another, and that is the widest of several such stretches. But to count as hyperbolic it has to be larger in size than ε₂ in both, and no such range is 0.05 eV wide. Within that stretch it comes nearest at 1.91 eV, where ε is −1.3 + 19i across c and 1.5 + 23i along c.", "The remaining notes are on the crystal's structure and ground state.", "Another structure of this formula, one from Alexandria in space group P-3m1, lies 23 meV per atom below the crystal.", "The magnetic order is undecided, since the lowest states are too close to rank with confidence. DFT often gives a metal weak moments that the real one lacks, so this one's may not be real."]}, "run_times": {"this_property": ["r²SCAN single point with independent-particle optics (6 atoms, 486 k-points, 123 bands, k·p interpolation between the k-points, spin-polarised): 3.4 min on 4 vCPUs (Intel Xeon)."]}}